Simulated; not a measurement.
{"formula": "LaCo2B2N", "space_group": "I4/mmm", "property": "optical response and colour of a metal", "method": {"name": "r²SCAN", "program": "dft", "known_error": "In our tests on 21 metals, its reflectance near 633 nm missed the measured one by 4 percentage points in the median, but by 19 to 28 in copper, TiN and AuAl₂, and in an earlier test by 38 in VN."}, "notes": ["The spectrum is that of independent particles, without local fields or spin–orbit coupling. The free electrons' damping isn't calculated, but taken as 0.1 eV. The transitions between bands are smeared by 0.1 eV, and their lifetimes, which would smooth peaks and dips, are left out.", "A reflectance is a flat surface's at normal incidence, and the colour is that of its mirror reflection in daylight. They and ε are means over polarisations. The film is free-standing and has that mean ε, and the sunlight is AM1.5G. The sphere is far smaller than the wavelength, and a value for a range is a mean over photon energy.", "r²SCAN misplaces the f levels of La, so the transitions from or to them are unreliable.", "The lowest plasmon is taken as the first energy at which ε₁ rises through zero with an ε₂ under 2, or under 5 if that zero is sharp. The strongest peak of energy loss can lie far higher. Over 8 eV ε₁ often grazes zero, so the plasmon can be many eV wide, and another zero could have counted. Its energy hasn't been tested against measurement."], "values": {"unscreened_plasma_energy_of_free_electrons_eV": 2.81, "least_unscreened_plasma_energy_over_polarisations_eV": 2.59, "polarisation_of_plasmon_and_onset": "along c", "lowest_plasmon_eV": 9.48, "interband_onset_eV": null, "reflectance_percent": {"450 nm": 51, "550 nm": 51, "633 nm": 53, "650 nm": 54}, "permittivity_at_633_nm": {"ε1": 2.6, "ε2": 21}, "interband_ε2": {"0.5 eV": 17, "0.75 eV": 34, "1 eV": 28, "1.25 eV": 27, "1.5 eV": 26, "2 eV": 21, "3 eV": 14, "5 eV": 5.5}, "colour_CIELAB": {"L*": 77, "a*": 1, "b*": 0, "C*": 1}, "sunlight_absorbed_by_an_opaque_piece_percent": 46, "daylight_through_a_10_nm_film_percent": 23, "width_of_hyperbolic_range_eV": 0.0, "absorption_of_a_small_sphere_in_water_um2_per_um3": {"400 to 700 nm": 16, "700 to 1350 nm": 4.5}, "mean_interband_ε2_from_800_to_2500_nm": 28}, "structure": {"cell": {"a": 3.659, "c": 9.879}, "sites": [["La", "2a", 0, 0, 0], ["Co", "4d", 0, 0.5, 0.25], ["B", "4e", 0, 0, 0.3492], ["N", "2b", 0, 0, 0.5]], "relaxed_in": "r²SCAN", "starting_structure": "a calculated one, made by putting other elements into a structure from the Materials Project or the Crystallography Open Database and relaxing it with the learned potential PET-OMat"}, "ground_state": {"method": "r²SCAN", "program": "dft", "energy_above_hull_meV_per_atom": 73, "magnetic_order": "none"}, "notes_on_the_results": {"notes": ["The free electrons' plasma energy is 2.81 eV (2.6 across c and 3.2 along c). The plasmon is given for light polarised along c, where the crystal conducts best. That polarisation's ε₁ first rises through zero at 0.45 eV, but with an ε₂ of 19 that is too damped to count as a plasmon. The lowest zero that is sharp, or has little loss, is the plasmon at 9.48 eV.", "Up to 8 eV, the mean ε₂ of the transitions between bands has local peaks of 34 at 0.8 eV and 7.7 at 7.5 eV. For light polarised along c, the ε₂ of the transitions between bands is already over 1 at 0.3 eV, the lowest energy that is looked at, so no onset is given. A clear window, in which it stays under 1 just above the plasmon, is looked for only where the plasmon lies under 5 eV.", "At 633 nm, by axis, ε is −0.18 + 18i across c and 8.3 + 28i along c. Depending on the polarisation, it reflects 52% across c and 55% along c, a contrast of 3 points.", "Between 0.5 and 5 eV, a small sphere of it in water absorbs with its most prominent peak at 4.48 eV, where its cross-section for each volume is 58 μm² per μm³ and ε is −1.9 + 5.0i for the polarisation that absorbs most. The sphere's plasmon needs ε₁ near −3.5 and a small ε₂.", "From 3.45 eV to 4.86 eV, ε₁ is negative for one polarisation and positive for another, and that is the widest of several such stretches. But to count as hyperbolic it has to be larger in size than ε₂ in both, and no such range is 0.05 eV wide. Within that stretch it comes nearest at 4.08 eV, where ε is 3.3 + 6.2i across c and −3.0 + 6.5i along c."]}, "run_times": {"this_property": ["r²SCAN single point with independent-particle optics (6 atoms, 864 k-points, 74 bands, k·p interpolation between the k-points): 41 s on 4 vCPUs (AMD EPYC)."]}}